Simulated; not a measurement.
{"formula": "Mg3SeS2", "space_group": "Cc", "property": "Seebeck coefficient against doping and temperature", "of": {"carriers": "electrons"}, "method": {"name": "Boltzmann equation at a constant relaxation time, on r²SCAN's bands with spin–orbit coupling", "program": "The DFT code and BoltzTraP2 26.3.1", "known_error": "In our only tests with gaps over 1 eV in r²SCAN, on three oxides and TiCoSb, whose gaps reach 2.2 eV, it fell short of all 14 measured coefficients, typically by a third."}, "notes": ["BoltzTraP2 interpolated the bands from 188 k-points that symmetry leaves distinct, and misses further points near the edges by about 1 meV.", "Each mass is that of one parabolic band with as many electrons and the same conductivity or Seebeck coefficient.", "The values without an axis are for grains of all orientations side by side. In so low a symmetry the axes are the conductivity's principal ones, which are found anew at each doping and temperature.", "While one sign of carrier conducts, the coefficient depends on how the relaxation time changes with energy, and not on its length. The second set of values has scattering in proportion to the density of states, which in doped crystals missed measurements by more, nearly always falling short, and sometimes had the wrong sign.", "Doping only moves the Fermi level in the static crystal's bands, which is crude at 10²¹ per cm³. Phonon drag and polarons are left out, and whether the crystal can be so doped or so heated isn't calculated.", "The remaining notes are on the crystal's structure and ground state.", "The gap in r²SCAN is typically 20 to 30% too narrow, by our tests."], "caution": "Some of these results are doubtful; see the notes after them.", "structure": {"cell": {"a": 7.048, "b": 12.214, "c": 7.043, "beta": 109.4}, "sites": [["Mg", "4a", 0, 0.0828, 0], ["Mg", "4a", 0.0153, 0.2435, 0.5009], ["Mg", "4a", 0.0179, 0.4105, 0.013], ["Se", "4a", 0.3858, 0.0851, 0.1286], ["S", "4a", 0.3856, 0.2524, 0.6301], ["S", "4a", 0.3863, 0.4172, 0.1297]], "relaxed_in": "r²SCAN", "starting_structure": "a calculated one from the Alexandria database"}, "values": {"net_doping_per_cm3": [1e+18, 1e+19, 1e+20, 1e+21], "seebeck_coefficient_microvolt_per_K": {"300 K": [-319, -140, -48, null], "600 K": [-416, -227, -110, null], "900 K": [-498, -307, -169, null]}, "seebeck_coefficient_with_scattering_by_density_of_states_microvolt_per_K": {"300 K": [-270, -102, 9, null], "600 K": [-357, -169, -14, null], "900 K": [-409, -215, -49, null]}, "seebeck_coefficient_by_axis_microvolt_per_K": {"best conducting": {"300 K": [-319, -140, -48, null], "600 K": [-415, -226, -113, null], "900 K": [-500, -309, -172, null]}, "second": {"300 K": [-319, -141, -48, null], "600 K": [-416, -227, -109, null], "900 K": [-497, -306, -168, null]}, "third": {"300 K": [-319, -140, -49, null], "600 K": [-415, -226, -108, null], "900 K": [-497, -306, -167, null]}}, "conductivity_over_relaxation_time_1e18_per_ohm_m_s": {"300 K": [0.11, 1.1, 9.2, null], "600 K": [0.1, 1.0, 8.8, null], "900 K": [0.095, 0.94, 8.4, null]}, "conductivity_over_relaxation_time_by_axis_1e18_per_ohm_m_s": {"best conducting": {"300 K": [0.11, 1.1, 9.3, null], "600 K": [0.1, 1.0, 8.9, null], "900 K": [0.096, 0.94, 8.5, null]}, "second": {"300 K": [0.11, 1.1, 9.2, null], "600 K": [0.1, 1.0, 8.8, null], "900 K": [0.095, 0.94, 8.4, null]}, "third": {"300 K": [0.11, 1.1, 9.2, null], "600 K": [0.1, 1.0, 8.8, null], "900 K": [0.095, 0.93, 8.3, null]}}, "fermi_level_above_the_conduction_band_bottom_eV": {"300 K": [-0.03, 0.06, 0.27, null], "600 K": [-0.12, 0.02, 0.24, null], "900 K": [-0.23, -0.04, 0.2, null]}, "conductivity_mass_in_electron_masses": {"300 K": [0.26, 0.27, 0.31, null], "600 K": [0.27, 0.28, 0.32, null], "900 K": [0.3, 0.3, 0.34, null]}, "seebeck_mass_in_electron_masses": {"300 K": [0.26, 0.26, 0.35, null], "600 K": [0.27, 0.28, 0.44, null], "900 K": [0.34, 0.36, 0.52, null]}, "highest_power_factor_over_relaxation_time_1e10_W_per_m_K2_s": {"300 K": 7.8, "600 K": 25, "900 K": 45}, "doping_at_that_power_factor_per_cm3": {"300 K": 5e+20, "600 K": 6e+20, "900 K": 6e+20}, "seebeck_coefficient_at_that_power_factor_microvolt_per_K": {"300 K": -46, "600 K": -79, "900 K": -106}, "with_a_coefficient_of_at_least_100_microvolt_per_K": {"highest_power_factor_over_relaxation_time_1e10_W_per_m_K2_s": {"300 K": 2.1, "600 K": 21}, "doping_at_that_power_factor_per_cm3": {"300 K": 1e+19, "600 K": 3e+20}, "seebeck_coefficient_at_that_power_factor_microvolt_per_K": {"300 K": -130, "600 K": -100}}, "gap_of_these_bands_eV": 3.69}, "ground_state": {"method": "r²SCAN", "program": "dft", "energy_above_hull_meV_per_atom": 27, "magnetic_order": "none"}, "notes_on_the_results": {"notes": ["The bands have a gap of 3.69 eV, against a gap of 3.74 eV without spin–orbit coupling.", "Within 0.3 eV of their bottom, the conduction bands have minima at Γ (one valley).", "A null Seebeck coefficient at one doping is where the Fermi level would lie over 0.5 eV beyond the gap, which wasn't calculated.", "The highest power factor is sought among the dopings of 10¹⁷ to 10²¹ per cm³ that give the coefficient the carriers' own sign, and leave the Fermi level within 0.5 eV of the gap. At 300 and 600 K its coefficient is under 100 μV/K in size, so the carriers' own conduction of heat would leave a poor thermoelectric."]}, "run_times": {"this_property": ["r²SCAN+SOC single point with band energies (12 atoms, 36 k-points, bands at 46 k-points): 1.8 min on 4 vCPUs (Intel Xeon Platinum 8259CL).", "r²SCAN+SOC single point with band energies (12 atoms, 36 k-points, bands at 122 k-points): 5 s on one H100 GPU.", "r²SCAN+SOC single point with band energies (12 atoms, 36 k-points, bands at 48 k-points): 51 s on 16 vCPUs (Intel Xeon).", "BoltzTraP2, band interpolation and Boltzmann transport (12 atoms, 24 bands, 188 irreducible k-points): 8 s on 4 vCPUs (AMD EPYC).", "BoltzTraP2, band interpolation and search for valleys (12 atoms, 24 bands, 188 irreducible k-points): 3 s on 4 vCPUs (Intel Xeon).", "Together these used 22 vCPU-minutes and 5 s of an H100."]}}